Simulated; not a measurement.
{"formula": "Li8GeO6", "space_group": "P6_3cm", "property": "Pockels effect", "method": {"name": "r²SCAN perturbation theory for χ⁽²⁾, the Raman tensors, the Born charges and the vibrations at Γ, in a clamped cell at 0 K and at low optical frequency", "program": "The DFT code, with our own scripts for combining those by Veithen, Gonze and Ghosez's formula", "known_error": "In our tests on ten bulk crystals with gaps over 1.5 eV in r²SCAN, a main entry was typically 16% from the measured one and 0.6 to 1.3 times it, but three or four times off against films of AlN and GaN, and other entries were rougher."}, "notes": ["r is in Voigt's notation, with x along a and z along c. Symmetry gives the entries that aren't listed, and all change sign in the inverted crystal.", "Each largest value is over all polarisations of the light and directions of the field. The field's sense, which isn't given, is the one that makes r positive, and its parts' signs follow that.", "A field E changes the refractive index n by −n³rE/2.", "The remaining notes are on the crystal's structure and ground state.", "The gap in r²SCAN is typically 20 to 30% too narrow, by our tests."], "caution": "The crystal's structure or ground state is in some doubt; see the notes after the results.", "values": {"largest_r_pm_per_V": 1.09, "largest_n3r_pm_per_V": 5.0, "largest_n3r_over_the_permittivity_along_the_field_pm_per_V": 0.71, "of_the_largest_r": {"light_polarised": "along c", "field": "along c", "electrons_part_pm_per_V": 0.09, "ions_part_pm_per_V": 1.0, "clamped_permittivity_along_the_field": 7.06, "vibrations_that_give_most": [{"frequency_cm-1": 314, "part_pm_per_V": 0.74, "kinetic_energy": "45% on Li, 45% on O and 10% on Ge"}, {"frequency_cm-1": 680, "part_pm_per_V": -0.56, "kinetic_energy": "62% on O, 26% on Li and 12% on Ge"}, {"frequency_cm-1": 449, "part_pm_per_V": 0.53, "kinetic_energy": "71% on O and 27% on Li"}]}, "r_pm_per_V": {"r33": 1.09, "r13": -0.91, "r51": -0.74}, "electrons_parts_pm_per_V": {"r33": 0.09, "r13": -0.21, "r51": -0.21}, "ions_parts_pm_per_V": {"r33": 1.0, "r13": -0.7, "r51": -0.54}, "refractive_indices_for_light_polarised": {"across c": 1.659, "along c": 1.664}}, "structure": {"cell": {"a": 5.473, "c": 10.673}, "sites": [["Li", "4b", "1/3", "2/3", 0], ["Li", "6c", 0.3125, 0, 0.1399], ["Li", "6c", 0.3969, 0, 0.7793], ["Ge", "2a", 0, 0, 0.4108], ["O", "2a", 0, 0, 0.2427], ["O", "4b", "1/3", "2/3", 0.1911], ["O", "6c", 0.3065, 0, 0.9578]], "relaxed_in": "r²SCAN", "starting_structure": "a measured one from the Crystallography Open Database"}, "ground_state": {"method": "r²SCAN", "program": "dft", "energy_above_hull_meV_per_atom": 4, "magnetic_order": "none"}, "notes_on_the_results": {"notes": ["The electrons' response keeps r²SCAN's own gap, which is about 4.4 eV on its k-mesh, though a mesh can miss the band edges. The cell is clamped, as above its acoustic resonances, so the part that a piezoelectric strain adds is left out.", "The product n³r is largest for about the same light and field as r.", "The ratio of n³r to the clamped permittivity along the field is largest for about the same light and field as r.", "The remaining notes are on the crystal's structure and ground state.", "Learned potentials relaxed some other structures of this formula and put them higher, and DFT didn't calculate them, so one may still be lower."]}, "run_times": {"this_property": ["r²SCAN DFPT Raman tensors and χ⁽²⁾ with their ground state (30 atoms, 18 k-points, 32-point k-mesh for the density and further k-points of its own for the field's response): 44 s on 16 vCPUs (AMD EPYC).", "r²SCAN DFPT Γ-point phonons, permittivity and Born charges with their ground state (30 atoms, 75 k-points, further k-points of its own for the field's response): 2.3 min on 4 vCPUs (Intel Xeon 6975P-C).", "Together these used 21 vCPU-minutes."]}}